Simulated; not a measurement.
{"formula": "La3Ga4", "space_group": "Immm", "property": "relaxed structure and formation energy", "method": {"name": "r²SCAN", "program": "dft", "known_error": "On alloys and other crystals with few anions or none in our tests, it missed measured formation enthalpies by 0.05 eV per atom and volumes by 1.5% on average. Its competing phases and elements may have used any of our builds. Put on one zero, their energies agreed within 0.13 meV per atom in nine of ten, but about one magnetic run in fifty ended in another state."}, "notes": ["A learned potential took the relaxation's first steps, and DFT finished it. No distortion of lower symmetry was looked for, except any that an order of spins or orbitals brings, so the crystal may be unstable against one.", "The hull is built from a list of measured and predicted phases of these elements, in the same method. Most of those were relaxed by a learned potential and then loosely by DFT, which in a few left the potential's cell as it was.", "The states at the Fermi level are averaged over about 0.1 eV.", "A label such as La1 counts that element's sites, in the structure's order.", "The formation energy is relative to double hcp La and α-Ga.", "Our list of phases has no other structure of this formula, so none was compared."], "structure": {"cell": {"a": 4.257, "b": 4.533, "c": 19.105}, "sites": [["La", "2a", 0, 0, 0], ["La", "4j", 0.5, 0, 0.1834], ["Ga", "4i", 0, 0, 0.4351], ["Ga", "4j", 0.5, 0, 0.3612]], "relaxed_in": "r²SCAN", "before_relaxation": {"source": "a calculated one from the Alexandria database", "space_group": "Immm", "cell": {"a": 4.283, "b": 4.499, "c": 19.185}, "sites": [["La", "2a", 0, 0, 0], ["La", "4j", 0.5, 0, 0.1845], ["Ga", "4i", 0, 0, 0.4348], ["Ga", "4j", 0.5, 0, 0.3604]]}}, "values": {"formation_energy_eV_per_atom": -0.745, "energy_above_hull_meV_per_atom": 1, "cohesive_energy_eV_per_atom": 4.05, "band_gap_eV": 0.0, "states_at_fermi_level_per_eV_per_atom": 0.51, "unenhanced_sommerfeld_coefficient_mJ_per_K2_per_mol_of_atoms": 1.21, "density_g_per_cm3": 6.27, "volume_Å3_per_atom": 26.33, "magnetic_order": "none", "dimensions_of_bonding": 3, "is_polar": false, "nearest_neighbours_Å": {"Ga–Ga": 2.48, "La–Ga": 3.2}, "neighbours": {"La1": "12 Ga (8 at 3.35 and 4 at 3.49 Å)", "La2": "7 Ga (2 at 3.20, 4 at 3.22 and 1 at 3.40 Å) and 6 La (4 at 4.02 and 2 at 4.10 Å)", "Ga1": "3 Ga (1 at 2.48 and 2 at 2.55 Å) and 6 La (2 at 3.20 and 4 at 3.35 Å)", "Ga2": "2 Ga at 2.55 Å (113° apart) and 7 La (4 at 3.22, 1 at 3.40 and 2 at 3.49 Å)"}, "lowest_mixture_of_other_formulas": [{"formula": "La2Ga3", "space_group": "Cmcm", "share_of_atoms": 0.714, "formation_energy_eV_per_atom": -0.768, "structure_is_from": "Alexandria"}, {"formula": "LaGa", "space_group": "Cmcm", "share_of_atoms": 0.286, "formation_energy_eV_per_atom": -0.69, "structure_is_from": "the Materials Project"}], "energy_above_that_mixture_meV_per_atom": 1}, "notes_on_the_results": {"notes": ["The relaxed crystal is itself among the listed phases, one from Alexandria.", "No lower state came from starting with parallel or opposed spins."]}, "run_times": {"relaxation_and_ground_state": ["The learned potential PET-MAD, first guess at the structure, which DFT may not use (7 atoms): 16 s on 4 vCPUs (AMD EPYC).", "r²SCAN single point, 14 runs: from 7 s (7 atoms, 200 k-points, light settings) to 70 s (14 atoms, 100 k-points, spin-polarised, light settings) on 4 vCPUs, summing to 5.9 min.", "r²SCAN relaxation (7 atoms, 200 k-points, 5 steps): 6 s on 16 vCPUs (AMD EPYC).", "r²SCAN single point with band energies (7 atoms, 243 k-points, bands at 239 k-points): 23 s on 4 vCPUs (Intel Xeon 6975P-C).", "Together these used 28 vCPU-minutes."]}}